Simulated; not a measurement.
{"formula": "NiRh2Zn", "space_group": "I-4m2", "property": "relaxed structure and formation energy", "method": {"name": "r²SCAN", "program": "dft", "known_error": "On alloys and other crystals with few anions or none in our tests, it missed measured formation enthalpies by 0.05 eV per atom and volumes by 1.5% on average. Its competing phases and elements may have used any of our builds. Put on one zero, their energies agreed within 0.13 meV per atom in nine of ten, but about one magnetic run in fifty ended in another state."}, "notes": ["A learned potential took the relaxation's first steps, and DFT finished it. No distortion of lower symmetry was looked for, except any that an order of spins or orbitals brings, so the crystal may be unstable against one.", "The hull is built from a list of measured and predicted phases of these elements, in the same method. Most of those were relaxed by a learned potential and then loosely by DFT, which in a few left the potential's cell as it was.", "In our tests the cohesive energies of 22 transition metals missed by 0.4 eV per atom on average, and a compound carries its elements' errors in proportion.", "The states at the Fermi level are averaged over about 0.1 eV.", "A label such as Rh1 counts that element's sites, in the structure's order.", "The formation energy is relative to ferromagnetic fcc Ni, fcc Rh and hcp Zn."], "values": {"formation_energy_eV_per_atom": -0.153, "energy_above_hull_meV_per_atom": 66, "cohesive_energy_eV_per_atom": 4.4, "band_gap_eV": 0.0, "states_at_fermi_level_per_eV_per_atom": 0.87, "unenhanced_sommerfeld_coefficient_mJ_per_K2_per_mol_of_atoms": 2.05, "density_g_per_cm3": 10.71, "volume_Å3_per_atom": 12.79, "magnetic_order": "none", "dimensions_of_bonding": 3, "is_polar": false, "nearest_neighbours_Å": {"Ni–Rh": 2.61, "Rh–Zn": 2.61}, "neighbours": {"Ni": "8 Rh (4 at 2.61 and 4 at 2.63 Å) and 4 Zn at 2.63 Å [cuboctahedron]", "Rh1": "4 Ni at 2.61 Å, 4 Rh at 2.63 Å and 4 Zn at 2.63 Å [cuboctahedron]", "Rh2": "4 Zn at 2.61 Å, 4 Ni at 2.63 Å and 4 Rh at 2.63 Å [cuboctahedron]", "Zn": "8 Rh (4 at 2.61 and 4 at 2.63 Å) and 4 Ni at 2.63 Å [cuboctahedron]"}, "shortest_distances_of_other_pairs_Å": {"Ni–Ni": 3.69, "Zn–Zn": 3.69}, "lowest_mixture_of_other_formulas": [{"formula": "RhZn", "space_group": "Pm-3m", "share_of_atoms": 0.5, "formation_energy_eV_per_atom": -0.436, "structure_is_from": "the Materials Project"}, {"formula": "Ni4Rh", "space_group": "I4/m", "share_of_atoms": 0.312, "formation_energy_eV_per_atom": -0.002, "structure_is_from": "Alexandria"}, {"formula": "Rh", "share_of_atoms": 0.188}], "energy_above_that_mixture_meV_per_atom": 66}, "structure": {"cell": {"a": 3.686, "c": 7.526}, "sites": [["Ni", "2a", 0, 0, 0], ["Rh", "2b", 0, 0, 0.5], ["Rh", "2c", 0, 0.5, 0.25], ["Zn", "2d", 0, 0.5, 0.75]], "relaxed_in": "r²SCAN", "before_relaxation": {"source": "a calculated one from the Alexandria database", "space_group": "I-4m2", "cell": {"a": 3.733, "c": 7.641}, "sites": [["Ni", "2a", 0, 0, 0], ["Rh", "2b", 0, 0, 0.5], ["Rh", "2c", 0, 0.5, 0.25], ["Zn", "2d", 0, 0.5, 0.75]]}}, "notes_on_the_results": {"notes": ["Another structure of this formula, one built by analogy with a form of FeRh₂Zn, in space group Fm-3m, lies 36 meV per atom below the crystal. That structure has a formation energy of −0.189 eV per atom and 12.9 Å³ per atom, and is listed with 4 atoms in its primitive cell. On its own mesh of k-points, that structure's gap is zero in r²SCAN.", "No lower state came from starting with parallel or opposed spins."]}, "run_times": {"relaxation_and_ground_state": ["The learned potential PET-OMat, first guess at the structure, which DFT may not use (4 atoms): 8 s on 4 vCPUs (AMD EPYC).", "r²SCAN single point, 13 runs: from 6 s (4 atoms, 600 k-points, light settings) to 34 s (8 atoms, 300 k-points, spin-polarised, light settings) on 4 vCPUs, summing to 3.3 min.", "r²SCAN relaxation (4 atoms, 800 k-points, 6 steps): 30 s on 4 vCPUs (Intel Xeon).", "r²SCAN relaxation (4 atoms, 3,888 k-points, 5 steps): 15 s on 16 vCPUs (AMD EPYC).", "r²SCAN single point with band energies (4 atoms, 864 k-points, bands at 336 k-points): 17 s on 4 vCPUs (AMD EPYC).", "Together these used 21 vCPU-minutes."]}}